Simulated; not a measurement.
{"formula": "Ta5Co8", "space_group": "R-3m", "property": "relaxed structure and formation energy", "method": {"name": "r²SCAN", "program": "dft", "known_error": "On magnetic metals in our tests, it missed measured formation enthalpies by 0.08 eV per atom and volumes by 2% on average. Its competing phases and elements may have used any of our builds. Put on one zero, their energies agreed within 0.13 meV per atom in nine of ten, but about one magnetic run in fifty ended in another state."}, "notes": ["A learned potential took the relaxation's first steps, and DFT finished it. No distortion of lower symmetry was looked for, except any that an order of spins or orbitals brings, so the crystal may be unstable against one.", "The values with spin–orbit coupling rest on a further run, with no atom moved and the spins started along c. All the others leave it out.", "The hull is built from a list of measured and predicted phases of these elements, in the same method. Most of those were relaxed by a learned potential and then loosely by DFT, which in a few left the potential's cell as it was.", "In our tests the cohesive energies of 22 transition metals missed by 0.4 eV per atom on average, and a compound carries its elements' errors in proportion.", "The states at the Fermi level are averaged over about 0.1 eV.", "A label such as Ta1 counts that element's sites, in the structure's order.", "The formation energy is relative to bcc Ta and ferromagnetic fcc Co (lower in r²SCAN than its usual form).", "Our list of phases has no other structure of this formula, so none was compared.", "r²SCAN puts the magnetic metals Cr, Fe and Co too low in energy beside many of their compounds, so one that has been made can seem unstable, most of all where that element is among its competing phases. In our tests, the formation energies of CoSb, Co₂P, Zr₂Co, HfCo₂, FeGe, FeSi and Cr₃Si lay about 0.1 to 0.2 eV per atom above measured ones, but those of Pt's alloys with Cr or Fe (CrPt₃, FePt, FePt₃ and Fe₃Pt) lay about as far below.", "r²SCAN can give a metal moments that are too large, or that the real one lacks, and can choose the wrong order."], "values": {"formation_energy_eV_per_atom": -0.056, "energy_above_hull_meV_per_atom": 104, "cohesive_energy_eV_per_atom": 6.02, "band_gap_eV": 0.0, "states_at_fermi_level_per_eV_per_atom": 0.56, "unenhanced_sommerfeld_coefficient_mJ_per_K2_per_mol_of_atoms": 1.31, "density_g_per_cm3": 13.27, "volume_Å3_per_atom": 13.25, "magnetic_order": "antiferromagnetic", "kind_of_order_is_decided_in_this_method": true, "net_moment_μB_per_formula_unit": 0.0, "formation_energy_with_spin_orbit_eV_per_atom": -0.062, "band_gap_with_spin_orbit_eV": 0.0, "states_at_fermi_level_with_spin_orbit_per_eV_per_atom": 0.57, "dimensions_of_bonding": 3, "is_polar": false, "nearest_neighbours_Å": {"Co–Co": 2.3, "Ta–Co": 2.45}, "neighbours": {"Ta1": "12 Co (6 at 2.45 and 6 at 2.80 Å) [icosahedron]", "Ta2": "6 Co (3 at 2.67 and 3 at 2.72 Å) and 9 Ta (3 at 2.79, 3 at 3.08 and 3 at 3.14 Å)", "Ta3": "7 Co at 2.58 Å and 7 Ta (1 at 2.77, 3 at 3.08 and 3 at 3.14 Å)", "Co1": "4 Ta (1 at 2.58 and 3 at 2.80 Å) and 12 Co (3 at 2.63, 3 at 2.85 and 6 at 2.93 Å)", "Co2": "7 Co at 2.30 to 2.93 Å and 5 Ta at 2.45 to 2.72 Å [distorted icosahedron]"}, "lowest_mixture_of_other_formulas": [{"formula": "TaCo", "space_group": "Pm-3m", "share_of_atoms": 0.769, "formation_energy_eV_per_atom": -0.207, "structure_is_from": "the Materials Project"}, {"formula": "Co", "share_of_atoms": 0.231}], "energy_above_that_mixture_meV_per_atom": 104}, "structure": {"cell": {"a": 4.827, "c": 25.616}, "sites": [["Ta", "3a", 0, 0, 0], ["Ta", "6c", 0, 0, 0.1642], ["Ta", "6c", 0, 0, 0.4459], ["Co", "6c", 0, 0, 0.3452], ["Co", "18h", 0.1591, 0.8409, 0.7434]], "relaxed_in": "r²SCAN", "before_relaxation": {"source": "a calculated one from the Open Quantum Materials Database", "space_group": "R-3m", "cell": {"a": 4.824, "c": 25.71}, "sites": [["Ta", "3a", 0, 0, 0], ["Ta", "6c", 0, 0, 0.1662], ["Ta", "6c", 0, 0, 0.4456], ["Co", "6c", 0, 0, 0.3458], ["Co", "18h", 0.1601, 0.8399, 0.7432]]}}, "run_times": {"relaxation_and_ground_state": ["The learned potential PET-OMat, first guess at the structure, which DFT may not use (13 atoms): 12 s on 4 vCPUs (AMD EPYC).", "r²SCAN single point, 7 runs: from 12 s (13 atoms, 256 k-points, light settings) to 1.9 min (26 atoms, 128 k-points, spin-polarised, light settings) on 4 vCPUs, summing to 6.4 min.", "r²SCAN single point, 4 runs (spin-polarised): from 17 s (26 atoms, 128 k-points, light settings) to 54 s (13 atoms, 500 k-points) on 16 vCPUs, summing to 2.3 min.", "r²SCAN single point (26 atoms, 128 k-points, spin-polarised, light settings): 4 s on one H100 GPU.", "r²SCAN relaxation (13 atoms, 256 k-points, spin-polarised, 5 steps): 4 s on one H100 GPU.", "r²SCAN relaxation (13 atoms, 256 k-points, spin-polarised, 5 steps): 28 s on 16 vCPUs (Intel Xeon).", "r²SCAN single point with band energies (13 atoms, 500 k-points, bands at 154 k-points, spin-polarised): 88 s on 16 vCPUs (Intel Xeon).", "r²SCAN single point with density of states (13 atoms, 108 k-points, 864-point k-mesh for the density of states, spin-polarised): 28 s on 16 vCPUs (Intel Xeon).", "r²SCAN+SOC single point with density of states (13 atoms, 108 k-points, 864-point k-mesh for the density of states): 1.8 min on 16 vCPUs (Intel Xeon).", "Together these used 2.2 vCPU-hours and 7 s of an H100."]}}